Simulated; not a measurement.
{"formula": "Ca2RhO3", "space_group": "Immm", "property": "electric field gradients and quadrupole couplings", "method": {"name": "r²SCAN", "program": "dft", "known_error": "In our tests on 74 crystals, none a known magnet or with a U, 83 quadrupole couplings lay typically 10% from the measured ones, but small ones can be far off, and in four salts with nearly degenerate d orbitals Fe's Mössbauer splittings were mostly 1.6 to 3 times too large."}, "notes": ["The gradients are for atoms at rest. Vzz is the tensor's principal value of largest size. A coupling is the size of eQVzz/h, for the isotope's tabulated quadrupole moment Q (Stone, IAEA, INDC(NDS)-0833, 2021). A site's number counts its element's sites in the structure's order.", "The gradients are those of the magnetic state, whose order, uneven filling of the orbitals or slight distortion can give a site a gradient or an asymmetry that the structure's symmetry forbids. Where it makes a site's atoms differ, the largest is given. An NQR line leaves out the hyperfine field of that order, which would split it.", "The remaining notes are on the crystal's structure and ground state.", "Without a U, r²SCAN can turn an insulating oxide or halide with moments into a metal.", "r²SCAN can give a metal moments that are too large, or that the real one lacks, and can choose the wrong order."], "caution": "Some of these results are doubtful; see the notes after them.", "values": {"sites": {"Ca": {"Vzz_1e21_V_per_m2": 1.58, "asymmetry": 0.42, "isotope": "43Ca", "quadrupole_coupling_size_MHz": 1.56, "highest_NQR_line_MHz": 0.327}, "Rh": {"Vzz_1e21_V_per_m2": 4.69, "asymmetry": 0.92}, "O1": {"Vzz_1e21_V_per_m2": 7.61, "asymmetry": 0.43, "Vzz_axis": "along b (towards a neighbouring Rh)", "isotope": "17O", "quadrupole_coupling_size_MHz": 4.71, "highest_NQR_line_MHz": 1.37}, "O2": {"Vzz_1e21_V_per_m2": 6.84, "asymmetry": 0.24, "Vzz_axis": "along c (along its bonds to Ca and Rh)", "isotope": "17O", "quadrupole_coupling_size_MHz": 4.23, "highest_NQR_line_MHz": 1.25}}}, "structure": {"cell": {"a": 3.267, "b": 3.808, "c": 12.477}, "sites": [["Ca", "4i", 0, 0, 0.3481], ["Rh", "2a", 0, 0, 0], ["O", "2d", 0.5, 0, 0.5], ["O", "4i", 0, 0, 0.1658]], "relaxed_in": "r²SCAN", "starting_structure": "a calculated one from the Alexandria database"}, "ground_state": {"method": "r²SCAN", "program": "dft", "energy_above_hull_meV_per_atom": 89, "magnetic_order": "ferromagnetic", "kind_of_order_is_decided_in_this_method": false}, "notes_on_the_results": {"notes": ["By Löwdin's projections, O1's p orbital along the axis of Vzz holds 1.53 electrons, and the two across it 1.72 each on average; O2's p orbital along the axis of Vzz holds 1.56 electrons, and the two across it 1.74 each on average. These counts move charge from anions to cations, so they compare only between sites with like neighbours, and to about 0.03 electron. In our tests an imbalance of under 0.2 electron followed the gradient poorly.", "At Ca and Rh, a coarser mesh of k-points may change the gradient by up to a quarter, or by 0.04 × 10²¹ V/m² where it is small.", "Where the asymmetry is near 1, Vzz's sign and axis say little.", "The remaining notes are on the crystal's structure and ground state.", "The magnetic order is undecided, since the lowest states are too close to rank with confidence.", "The ground state leaves out spin–orbit coupling, which is strong on Rh, and can change or remove the moments, and with them the order and any gap."]}, "run_times": {"this_property": ["r²SCAN single point with electric field gradients, 2 runs (6 atoms, spin-polarised): 25 s (2,688 k-points) and 50 s (5,760 k-points) on 16 vCPUs (AMD EPYC).", "r²SCAN single point (6 atoms, 1,200 k-points, spin-polarised): 46 s on 4 vCPUs (AMD EPYC).", "Together these used 23 vCPU-minutes."]}}